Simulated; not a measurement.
{"formula": "LiBaAgSiS4", "space_group": "I-4", "property": "Bader charges", "method": {"name": "r²SCAN, with Bader's analysis of the density", "program": "our DFT code", "known_error": "In our tests on over 100 crystals, our DFT code's and VASP's mean charges of an element differed by 0.01 e in the median, and by about 0.3 e at most, in perchlorates, where our DFT code's match a calculation with all the electrons."}, "notes": ["A Bader charge is not an oxidation state: in a salt it's usually smaller, and in an alloy it also counts how the atoms share the space.", "Our own script averages the atoms' charges, and gives any maximum of the density on a bond between two like atoms of a non-metal or metalloid to those atoms.", "The remaining notes are on the crystal's structure and ground state.", "r²SCAN puts Cu's and Ag's filled d levels too high, so such a compound's gap is typically 0.6 to 1.1 eV too narrow, and can close."], "structure": {"cell": {"a": 6.66, "c": 8.102}, "sites": [["Li", "2a", 0, 0, 0], ["Ag", "2b", 0, 0, 0.5], ["Ba", "2c", 0, 0.5, 0.25], ["Si", "2d", 0, 0.5, 0.75], ["S", "8g", 0.1776, 0.3073, 0.9009]], "relaxed_in": "r²SCAN", "starting_structure": "a calculated one from the Open Quantum Materials Database"}, "values": {"mean_charges_e": {"Li": 0.89, "Ag": 0.4, "Ba": 1.52, "Si": 2.71, "S": -1.38}, "mean_basin_volumes_Å3": {"Li": 3.9, "Ag": 22.4, "Ba": 26.1, "Si": 5.6, "S": 30.4}}, "ground_state": {"method": "r²SCAN", "program": "our DFT code", "energy_above_hull_meV_per_atom": 0, "magnetic_order": "none"}, "run_times": {"this_property": ["Our DFT code, r²SCAN single point with Bader charges (8 atoms, 192 k-points): 21 s on 4 vCPUs (Intel Xeon)."]}}